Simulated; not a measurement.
{"formula": "CsReH2Cl8", "space_group": "P-1", "property": "altermagnetism and spin splitting", "method": {"name": "r²SCAN+rVV10", "program": "dft", "known_error": "Its classing of a given order agreed with a second analysis for all 137 antiferromagnets in our tests, so it is as sure as the calculated order and structure."}, "notes": ["The values leave out spin–orbit coupling.", "The remaining notes are on the crystal's structure and ground state.", "Without a U, the gap in r²SCAN+rVV10 of a compound with moments on an open d shell can be several times too narrow.", "The magnetic orders were compared without spin–orbit coupling, which is strong on Re, and can change which is lowest.", "r²SCAN+rVV10 can choose the wrong magnetic order, or give one to a crystal that really has none."], "caution": "The crystal's structure or ground state is in some doubt; see the notes after the results.", "structure": {"cell": {"a": 6.333, "b": 6.121, "c": 8.782, "alpha": 91.26, "beta": 60.44, "gamma": 81.6}, "sites": [["Cs", "1a", 0, 0, 0], ["Re", "1b", 0, 0, 0.5], ["H", "2i", 0.5359, 0.6173, 0.2811], ["Cl", "2i", 0.0044, 0.3053, 0.6543], ["Cl", "2i", 0.3025, 0.1046, 0.2431], ["Cl", "2i", 0.304, 0.7867, 0.5431], ["Cl", "2i", 0.3346, 0.4475, 0.8882]], "relaxed_in": "r²SCAN+rVV10", "starting_structure": "a calculated one from the Alexandria database"}, "values": {"is_altermagnet": false, "largest_spin_moment_within_a_sphere_μB": 1.18}, "ground_state": {"method": "r²SCAN+rVV10", "program": "dft", "energy_above_hull_meV_per_atom": 7, "magnetic_order": "antiferromagnetic"}, "notes_on_the_results": {"notes": ["In the calculated order, spins are parallel out to 6.12 Å, and opposed in all of the Re–Re pairs at 6.33 Å and in none at 7.90 Å. The real crystal's pattern can be another.", "It isn't an altermagnet, since a translation takes one spin's atoms to the other's, which makes the two spins' bands the same at every k-point. None of the orders that were searched is one.", "The remaining notes are on the crystal's structure and ground state.", "The crystal's relaxation moved far from the starting structure.", "The crystal's strongest bonds, judged by their lengths, formed layers before its relaxation, and now form a three-dimensional network."]}}